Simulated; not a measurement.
{"material": "P6₃/mmc Hf₂S(0001) on R-3c Ni₃C(01-12)", "family": "joints between two conductors", "design": {"substrate": "Ni3C", "film": "Hf2S", "fit": 1}, "method": "One abrupt interface between two stoichiometric slabs in vacuum, at 0 K, with the film strained to the substrate. Indices are on the axes of each space group's standard setting. Each crystal was relaxed beforehand in r²SCAN+rVV10 in VASP. The learned potential PET-MAD ranked its faces and endings, and with D3 chose the arrangement, and but for magnetic metals and some other magnets set the film's thinning and inner displacements and each slab's far face, which DFT holds as they are. r²SCAN+rVV10 in our DFT code (PAW, 480 eV, dipole correction) relaxed up to 6 Å on each side of the interface, and the same atoms of each slab alone, for up to three pairs of endings. The values are those of the pair with the highest work of separation less the cost of its two cuts, which is the potential's less what the bare slabs gain in DFT.", "check_against_measurements": {"summary": "The works were compared with published values for 30 pairs. The 6 pairs of solid elements, whose values rest on estimated surface energies, were 0.27 J/m² off (root mean square), but the 24 of a metal on a carbide, nitride or boride, mostly measured as liquid drops and then raised by 28% (the median by which the solid metals' calculated surface energies exceed their liquids' measured surface tensions), were 1.3 J/m² too high on average, and their differences hardly beat predicting none (1.15 against 1.26 J/m²). The work functions of 41 faces, nearly all of elements, were 0.31 eV off, and 0.11 eV too low on average. Works between other compounds, and the distance, are unchecked. About a fifth of the library was added after this comparison: most of its magnets, ordered alloys and semimetals, every crystal of over 24 atoms, and those with Pr, Nd or a noble gas.", "properties": {"work of separation": {"bar": "missed, with an error in a change of 1.18 J/m², against a bar of 0.45 and 1.44 for predicting no change", "least_change_taken_as_resolved": "1.45 J/m²"}, "contact potential": {"bar": "missed, with an error in a change of 0.41 eV, against a bar of 0.30 and 0.82 for predicting no change", "least_change_taken_as_resolved": "0.45 eV"}}}, "warnings": ["Nothing tests how far the two crystals would react in time, or whether this interface could be grown. Other faces, endings or oxygen contents can give very different values."], "caution": "Some of these results are doubtful; see the notes after them.", "substrate": {"formula": "Ni3C", "space_group": "R-3c", "lattice_lengths_A": [4.548, 4.548, 12.779], "face": "(01-12)", "cells_in_the_ending": 1, "outer_planes_before_relaxing": "Ni₂, Ni₂ at 1.1 Å, C₂ at 1.7 Å, Ni₂ at 2.3 Å", "on_the_relaxed_bare_face": "each element's outermost atom lies at a depth of 0.0 Å for Ni and 1.5 Å for C", "bare_work_function_eV": 4.59}, "film": {"formula": "Hf2S", "space_group": "P6_3/mmc", "lattice_lengths_A": [3.366, 3.366, 11.71], "face": "(0001)", "cells_in_the_ending": 1, "outer_planes_before_relaxing": "Hf, Hf at 2.3 Å", "on_the_relaxed_bare_face": "each element's outermost atom lies at a depth of 0.0 Å for Hf and 4.1 Å for S", "note": "The lattice lengths are the unstrained crystal's, and the bare levels the strained film's.", "bare_work_function_eV": 4.43}, "fit": "9 cells of Hf₂S(0001) on 4 of Ni₃C(01-12), with [2-1-10] along [01-1-1], in 91.0 Å² and 182 atoms; the film is strained by +4.0% and −0.9% in the plane and −1.1% along its normal", "values": {"work_of_separation_J_per_m2": 5.09, "shortest_distance_across_A": 2.39, "contact_potential_eV": -0.17}, "standard_errors": {}, "definitions": {"work_of_separation_J_per_m2": "The energy to part the interface into two relaxed slabs, with the film still strained.", "shortest_distance_across_A": "The shortest distance between an atom of the substrate and one of the film.", "contact_potential_eV": "The film's work function less the substrate's, on the bare faces that join."}, "search": ["the learned potential PET-MAD, with D3's dispersion, relaxed 32 placings of 4 pairs of endings, and has a work of separation of 5.13 J/m² for this one", "Ni₃C ends, before relaxing and in one cell of its face, in Ni₂, Ni₂ at 1.1 Å, C₂ at 1.7 Å, Ni₂ at 2.3 Å", "Hf₂S ends, before relaxing and in one cell of its face, in Hf, Hf at 2.3 Å"], "other_endings": ["in the same DFT with Ni₃C ending in Ni₂, C₂ at 0.6 Å, Ni₂ at 1.2 Å, Ni₂ at 2.3 Å, which ranks 0.68 J/m² behind: contact potential −0.48 eV and work of separation 4.41 J/m², with a bare work function of 4.91 eV for Ni₃C and Hf–C nearest across (its joined cell's furthest atom, of C, moved 0.88 Å)"], "bonding": "shortest distance across 2.39 Å (Hf–Ni, the film's atom first); contacts within 1.17 times their covalent radii and 0.7 Å of both atoms' shortest: Hf–Ni 53.8 per nm² at 2.39–3.17 Å, Hf–C 3.3 per nm² at 2.46–2.92 Å", "structure": {"cell_A": [[0.0, 10.008, 0.0], [-9.096, -5.004, 0.0], [0.0, 0.0, 38.4]], "symbols": "Ni Ni C C Ni Ni Ni Ni Ni Ni C C Ni Ni Ni Ni Ni Ni C C Ni Ni Ni Ni Ni Ni C C Ni Ni Ni Ni Ni Ni C C Ni Ni Ni Ni Ni Ni C C Ni Ni Ni Ni Ni Ni C C Ni Ni Ni Ni Ni Ni C C Ni Ni Ni Ni Ni Ni C C Ni Ni Ni Ni Ni Ni C C Ni Ni Ni Ni Ni Ni C C Ni Ni Ni Ni Ni Ni C C Ni Ni Ni Ni Ni Ni C C Ni Ni Ni Ni Ni Ni C C Ni Ni Ni Ni Ni Ni C C Ni Ni Ni Ni Ni Ni C C Ni Ni Ni Ni S Hf Hf S Hf Hf S Hf Hf S Hf Hf S Hf Hf S Hf Hf S Hf Hf S Hf Hf S Hf Hf S Hf Hf S Hf Hf S Hf Hf S Hf Hf S Hf Hf S Hf Hf S Hf Hf S Hf Hf S Hf Hf", "substrate_atoms": 128, "positions_from_the_learned_potential_A": [[-0.72, 0.15, 7.58], [-1.55, 2.64, 7.58], [-2.31, 4.29, 7.88], [-4.51, 1.79, 7.88], [-3.8, 3.38, 8.45], [-3.02, 0.88, 8.45], [-0.76, 1.56, 9.63], [-1.51, 4.06, 9.63], [-3.01, 2.21, 10.69], [-3.81, 4.71, 10.69], [-4.54, 1.32, 11.28], [-2.28, 3.82, 11.28], [-1.53, 0.43, 11.87], [-0.75, 2.93, 11.87], [-3.07, 3.59, 12.95], [-3.76, 1.09, 12.95], [-0.74, 4.26, 14.04], [-1.53, 1.76, 14.04], [-2.27, 3.38, 14.62], [-4.53, 0.87, 14.59], [-3.8, 2.48, 15.18], [-3.01, 4.99, 15.19], [-0.71, 0.64, 16.41], [-1.46, 3.14, 16.29], [-2.97, 1.33, 17.36], [-3.77, 3.85, 17.29], [-4.51, 0.4, 17.8], [-2.23, 2.97, 17.94], [-1.45, 4.49, 18.79], [-0.88, 1.94, 18.77], [-3.18, 2.78, 19.49], [-3.99, -0.11, 19.47], [-0.72, 5.15, 7.58], [-1.55, 7.65, 7.58], [-2.31, -0.71, 7.88], [-4.51, 6.79, 7.88], [-3.8, -1.62, 8.45], [-3.02, 5.88, 8.45], [-0.76, 6.56, 9.63], [-1.51, 9.06, 9.63], [-3.01, 7.22, 10.69], [-3.81, -0.29, 10.69], [-4.54, 6.33, 11.28], [-2.28, -1.18, 11.28], [-1.53, 5.43, 11.87], [-0.75, 7.93, 11.87], [-3.07, -1.41, 12.95], [-3.76, 6.09, 12.95], [-0.74, 9.27, 14.04], [-1.53, 6.76, 14.04], [-2.26, 8.37, 14.64], [-4.54, 5.87, 14.6], [-3.8, 7.48, 15.2], [-2.99, -0.01, 15.19], [-0.81, 5.65, 16.3], [-1.46, 8.18, 16.34], [-2.96, 6.34, 17.47], [-3.75, -1.25, 17.33], [-4.59, 5.42, 17.84], [-2.22, 7.94, 18.05], [-1.54, -0.45, 18.64], [-0.65, 7.04, 18.6], [-4.38, -0.9, 21.73], [-3.88, 5.25, 19.52], [-5.27, 5.15, 7.58], [-6.1, -2.36, 7.58], [-6.85, -0.71, 7.88], [-9.06, -3.22, 7.88], [-8.34, -1.62, 8.45], [-7.57, -4.12, 8.45], [-5.3, 6.56, 9.63], [-6.06, -0.94, 9.63], [-7.56, -2.79, 10.69], [-8.36, -0.29, 10.69], [-9.09, -3.68, 11.28], [-6.83, -1.18, 11.28], [-6.08, 5.43, 11.87], [-5.29, -2.08, 11.87], [-7.61, -1.41, 12.95], [-8.3, -3.92, 12.95], [-5.29, -0.74, 14.04], [-6.08, -3.24, 14.04], [-6.82, -1.63, 14.63], [-0.03, 0.86, 14.66], [-8.37, -2.53, 15.16], [-7.58, -0.03, 15.2], [-5.39, 5.64, 16.23], [-6.07, -1.91, 16.28], [-7.58, -3.66, 17.22], [-8.38, -1.28, 17.35], [-8.94, -4.53, 18.27], [-6.91, -2.15, 18.19], [-6.12, -0.46, 18.26], [-5.26, 7.04, 18.49], [-6.39, -1.69, 20.32], [-7.61, -3.62, 19.51], [-5.27, 0.15, 7.58], [-6.1, 2.64, 7.58], [-6.85, 4.29, 7.88], [-9.06, 1.79, 7.88], [-8.34, 3.38, 8.45], [-7.57, 0.88, 8.45], [-5.3, 1.56, 9.63], [-6.06, 4.06, 9.63], [-7.56, 2.21, 10.69], [-8.36, 4.71, 10.69], [-9.09, 1.32, 11.28], [-6.83, 3.82, 11.28], [-6.08, 0.43, 11.87], [-5.29, 2.93, 11.87], [-7.61, 3.59, 12.95], [-8.3, 1.09, 12.95], [-5.29, 4.26, 14.04], [-6.08, 1.76, 14.04], [-6.82, 3.36, 14.62], [-0.0, 5.88, 14.62], [-8.36, 2.48, 15.21], [-7.59, 4.96, 15.19], [-5.36, 0.67, 16.21], [-6.05, 3.16, 16.3], [-7.61, 1.33, 17.35], [-8.35, 3.87, 17.53], [-0.03, 5.37, 17.94], [-6.83, 2.9, 17.97], [-6.08, 4.51, 18.6], [-5.28, 1.97, 18.5], [-7.4, 2.57, 19.72], [-8.17, -0.1, 19.45], [-3.61, 2.72, 30.82], [-2.56, 4.39, 29.32], [-1.52, 2.72, 26.92], [-3.5, 2.72, 25.23], [-1.51, 2.7, 23.54], [-2.56, 4.4, 21.39], [-3.61, 6.05, 30.82], [-2.56, 7.73, 29.32], [-1.52, 6.06, 26.92], [-3.49, 6.06, 25.31], [-1.59, 6.09, 23.61], [-2.79, 7.67, 20.32], [-3.61, -0.62, 30.82], [-2.56, 1.05, 29.32], [-1.52, -0.61, 26.92], [-3.48, -0.6, 25.19], [-1.55, -0.75, 23.3], [-2.49, 1.04, 21.08], [-0.58, 4.39, 30.82], [-8.63, 1.05, 29.32], [-7.58, -0.61, 26.92], [-0.43, 4.39, 25.18], [-7.57, -0.58, 23.35], [-0.06, 6.28, 21.19], [-0.58, 7.72, 30.82], [-8.63, 4.39, 29.32], [-7.58, 2.72, 26.92], [-0.43, 7.76, 25.16], [-7.52, 2.74, 23.29], [-8.82, 4.44, 20.59], [-0.58, 1.05, 30.82], [-8.63, -2.28, 29.32], [-7.58, -3.95, 26.92], [-0.47, 1.0, 25.14], [-7.66, -3.95, 23.35], [-8.91, -2.05, 20.94], [-6.65, 1.05, 30.82], [-5.59, 2.72, 29.32], [-4.55, 1.06, 26.92], [-6.54, 1.06, 25.14], [-4.53, 1.16, 23.44], [-5.26, 3.29, 21.01], [-6.65, 4.39, 30.82], [-5.59, 6.06, 29.32], [-4.55, 4.39, 26.92], [-6.6, 4.4, 25.16], [-4.57, 4.47, 23.62], [-5.51, 6.17, 21.17], [-6.65, -2.29, 30.82], [-5.59, -0.61, 29.32], [-4.55, -2.28, 26.92], [-6.58, -2.27, 25.14], [-4.51, -2.35, 23.6], [-6.12, 0.65, 20.83]], "relaxed_positions_A": [[-0.72, 0.15, 7.58], [-1.55, 2.64, 7.58], [-2.31, 4.29, 7.88], [-4.51, 1.79, 7.88], [-3.8, 3.38, 8.45], [-3.02, 0.88, 8.45], [-0.76, 1.56, 9.63], [-1.51, 4.06, 9.63], [-3.01, 2.21, 10.69], [-3.81, 4.71, 10.69], [-4.54, 1.32, 11.28], [-2.28, 3.82, 11.28], [-1.53, 0.43, 11.87], [-0.75, 2.93, 11.87], [-3.07, 3.59, 12.95], [-3.76, 1.09, 12.95], [-0.74, 4.26, 14.04], [-1.53, 1.76, 14.04], [-2.27, 3.38, 14.62], [-4.54, 0.88, 14.6], [-3.8, 2.49, 15.19], [-2.98, 5.01, 15.19], [-0.76, 0.63, 16.36], [-1.43, 3.19, 16.29], [-2.96, 1.36, 17.34], [-3.75, 3.89, 17.31], [-4.48, 0.41, 17.79], [-2.2, 3.0, 17.92], [-1.39, 4.5, 18.85], [-0.82, 1.95, 18.75], [-3.12, 2.85, 19.5], [-3.9, -0.17, 19.42], [-0.72, 5.15, 7.58], [-1.55, 7.65, 7.58], [-2.31, -0.71, 7.88], [-4.51, 6.79, 7.88], [-3.8, -1.62, 8.45], [-3.02, 5.88, 8.45], [-0.76, 6.56, 9.63], [-1.51, 9.06, 9.63], [-3.01, 7.22, 10.69], [-3.81, -0.29, 10.69], [-4.54, 6.33, 11.28], [-2.28, -1.18, 11.28], [-1.53, 5.43, 11.87], [-0.75, 7.93, 11.87], [-3.07, -1.41, 12.95], [-3.76, 6.09, 12.95], [-0.74, 9.27, 14.04], [-1.53, 6.76, 14.04], [-2.26, 8.37, 14.64], [-4.54, 5.87, 14.6], [-3.8, 7.47, 15.18], [-2.99, -0.01, 15.17], [-0.73, 5.66, 16.4], [-1.45, 8.19, 16.33], [-2.94, 6.37, 17.42], [-3.73, -1.21, 17.25], [-4.57, 5.5, 17.82], [-2.25, 7.97, 18.05], [-1.53, -0.44, 18.63], [-0.65, 7.11, 18.57], [-4.26, -0.79, 21.74], [-3.8, 5.3, 19.48], [-5.27, 5.15, 7.58], [-6.1, -2.36, 7.58], [-6.85, -0.71, 7.88], [-9.06, -3.22, 7.88], [-8.34, -1.62, 8.45], [-7.57, -4.12, 8.45], [-5.3, 6.56, 9.63], [-6.06, -0.94, 9.63], [-7.56, -2.79, 10.69], [-8.36, -0.29, 10.69], [-9.09, -3.68, 11.28], [-6.83, -1.18, 11.28], [-6.08, 5.43, 11.87], [-5.29, -2.08, 11.87], [-7.61, -1.41, 12.95], [-8.3, -3.92, 12.95], [-5.29, -0.74, 14.04], [-6.08, -3.24, 14.04], [-6.82, -1.63, 14.62], [-0.02, 0.86, 14.64], [-8.36, -2.53, 15.17], [-7.57, -0.02, 15.21], [-5.39, 5.64, 16.23], [-6.05, -1.91, 16.27], [-7.62, -3.7, 17.28], [-8.32, -1.2, 17.3], [-9.04, -4.54, 18.11], [-6.86, -2.16, 18.02], [-6.05, -0.51, 18.3], [-5.18, 7.12, 18.5], [-6.68, -1.72, 21.54], [-7.39, -3.13, 19.6], [-5.27, 0.15, 7.58], [-6.1, 2.64, 7.58], [-6.85, 4.29, 7.88], [-9.06, 1.79, 7.88], [-8.34, 3.38, 8.45], [-7.57, 0.88, 8.45], [-5.3, 1.56, 9.63], [-6.06, 4.06, 9.63], [-7.56, 2.21, 10.69], [-8.36, 4.71, 10.69], [-9.09, 1.32, 11.28], [-6.83, 3.82, 11.28], [-6.08, 0.43, 11.87], [-5.29, 2.93, 11.87], [-7.61, 3.59, 12.95], [-8.3, 1.09, 12.95], [-5.29, 4.26, 14.04], [-6.08, 1.76, 14.04], [-6.83, 3.36, 14.63], [-0.02, 5.88, 14.66], [-8.35, 2.46, 15.25], [-7.59, 4.95, 15.19], [-5.37, 0.68, 16.22], [-6.03, 3.16, 16.31], [-7.56, 1.33, 17.5], [-8.31, 3.86, 17.55], [0.09, 5.39, 18.17], [-6.75, 2.97, 18.01], [-6.07, 4.61, 18.63], [-5.21, 2.0, 18.51], [-7.37, 2.63, 19.74], [-8.06, -0.63, 19.57], [-3.72, 2.81, 30.84], [-2.67, 4.48, 29.34], [-1.62, 2.81, 26.94], [-3.63, 2.79, 25.29], [-1.68, 2.79, 23.64], [-2.63, 4.48, 21.43], [-3.72, 6.14, 30.84], [-2.67, 7.81, 29.34], [-1.62, 6.15, 26.94], [-3.57, 6.17, 25.31], [-1.65, 6.2, 23.55], [-2.69, 7.67, 20.45], [-3.72, -0.53, 30.84], [-2.67, 1.14, 29.34], [-1.62, -0.52, 26.94], [-3.57, -0.53, 25.19], [-1.59, -0.6, 23.34], [-2.57, 1.09, 21.1], [-0.69, 4.47, 30.84], [-8.73, 1.14, 29.34], [-7.69, -0.52, 26.94], [-0.57, 4.49, 25.25], [-7.79, -0.51, 23.42], [-0.0, 6.19, 20.98], [-0.69, 7.81, 30.84], [-8.73, 4.48, 29.34], [-7.69, 2.81, 26.94], [-0.53, 7.84, 25.15], [-7.61, 2.83, 23.23], [-8.68, 4.62, 20.5], [-0.69, 1.14, 30.84], [-8.73, -2.19, 29.34], [-7.69, -3.86, 26.94], [-0.55, 1.09, 25.17], [-7.72, -3.86, 23.35], [-9.18, -2.18, 21.12], [-6.75, 1.14, 30.84], [-5.7, 2.81, 29.34], [-4.66, 1.14, 26.94], [-6.65, 1.16, 25.12], [-4.58, 1.2, 23.47], [-5.23, 3.21, 21.08], [-6.75, 4.47, 30.84], [-5.7, 6.15, 29.34], [-4.66, 4.48, 26.94], [-6.72, 4.47, 25.16], [-4.65, 4.52, 23.66], [-5.48, 6.12, 21.16], [-6.75, -2.2, 30.84], [-5.7, -0.53, 29.34], [-4.66, -2.19, 26.94], [-6.69, -2.18, 25.17], [-4.64, -2.27, 23.58], [-6.08, 0.54, 20.71]], "largest_force_eV_per_A": 0.037}, "notes_on_the_results": {"warnings": ["The joined cell has rearranged, moving an atom of Ni in Ni₃C by 2.8 Å and an atom of Hf in Hf₂S by 1.2 Å, and another search could end elsewhere.", "The crystals have begun to react or mix, and the values include that. These atoms have lost at least half of their shortest bonds to their own crystal, and are bonded to the other: 2 Ni of Ni₃C (from C to Hf)."]}, "run_times": ["structure search with the learned potential PET-MAD and D3 (182 atoms): 484 s on 16 vCPUs (AMD EPYC).", "r²SCAN+rVV10 relaxation of a slab in our DFT code, 5 runs (54 to 182 atoms): 34 to 923 s each on 16 vCPUs (AMD EPYC, Intel Xeon).", "r²SCAN+rVV10 single point of a slab in our DFT code, 2 runs (182 atoms): 428 to 436 s each on 60 vCPUs (Intel Xeon).", "r²SCAN+rVV10 single point of a slab in our DFT code, 3 runs (54 to 128 atoms): 40 to 318 s each on 16 vCPUs (AMD EPYC)."]}